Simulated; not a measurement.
{"formula": "TiPd3Al", "space_group": "Cmcm", "property": "orbital make-up of the electronic states", "method": {"name": "r²SCAN, with Löwdin's projections of the states", "program": "our DFT code", "known_error": "In our tests on 61 crystals, our DFT code and VASP agreed within 0.05 eV on a centre and 1 point on a share nine times in ten, but another choice of orbitals often changes a share by 10 to 60% of itself, and typically moves a centre by 0.1 eV, or by 0.3 for an early metal's d and 0.7 for a metal's p."}, "notes": ["Our DFT code projects the states on free atoms' orbitals, made orthogonal by Löwdin's method, and our own script averages over energy, so counts and shares are approximate.", "A shell's centre is the mean energy of the middle 80% of its filled states, over all its element's atoms, and its marks are the means around their 10% and 90% points. Its count includes its share of the bonds, so a formally empty shell has one too.", "Energies are from the Fermi level, and states are counted down to −12 eV, or −17 for Ti 3d and Al 3p. A shell may have gaps between its marks, so its centre is a mean and needn't be a level. Weight in a distant band can pull a mark far out, and the centre too.", "Densities of states are of both spins, and are converged to about 5%, except beside narrow peaks and in dips. Those at the Fermi level are averaged over about 0.1 eV, so beside a steep edge they take in its tail.", "The rest of the states lies in shells that aren't named, such as most elements' outer s, or in no orbital, as between the atoms. Most metals' empty p shells aren't projected on, so their neighbours' counts and shares take in part of that weight."], "values": {"filled_shells": {"Ti 3d": {"electrons_per_atom": 2.7, "centre_eV": -2.45, "lower_mark_eV": -5.1, "upper_mark_eV": -0.2}, "Pd 4d": {"electrons_per_atom": 9.3, "centre_eV": -3.54, "lower_mark_eV": -5.1, "upper_mark_eV": -1.7}, "Al 3p": {"electrons_per_atom": 2.4, "centre_eV": -3.41, "lower_mark_eV": -5.8, "upper_mark_eV": -0.5}}, "states_at_the_fermi_level_per_eV_per_atom": 0.54, "mean_states_per_eV_per_atom_in_ranges_from_the_fermi_level": {"−1.5 to 0 eV": 0.55, "−0.3 to 0 eV": 0.51, "0 to 0.3 eV": 0.47, "0 to 1.5 eV": 0.66}, "shares_at_the_fermi_level_percent": {"Ti 3d": 44, "Pd 4d": 24, "Al 3p": 15, "the rest": 17}, "states_at_the_fermi_level_per_eV_per_atom_of_its_element": {"Ti 3d": 1.2, "Pd 4d": 0.22, "Al 3p": 0.39}}, "structure": {"cell": {"a": 4.479, "b": 14.829, "c": 4.47}, "sites": [["Ti", "4c", 0, 0.1447, 0.25], ["Pd", "4c", 0, 0.5588, 0.25], ["Pd", "4c", 0, 0.7497, 0.25], ["Pd", "4c", 0, 0.9424, 0.25], ["Al", "4c", 0, 0.3555, 0.25]], "relaxed_in": "r²SCAN", "starting_structure": "a calculated one from the Alexandria database"}, "ground_state": {"method": "r²SCAN", "program": "our DFT code", "energy_above_hull_meV_per_atom": 0, "magnetic_order": "none"}, "notes_on_the_results": {"notes": ["Within 1.5 eV of the Fermi level the density of states, per eV and atom and averaged over about 0.1 eV, is highest (1.49) at the upper end of that range. Within 1.5 eV of the Fermi level it is lowest (0.35) at −1.25 eV.", "The remaining notes are on the crystal's structure and ground state.", "The crystal's relaxation began in space group C2/c with 10 atoms in the primitive cell, and ended within 0.03 Å of the higher symmetry of space group Cmcm."]}, "run_times": {"this_property": ["Our DFT code, r²SCAN single point with density of states (10 atoms, 8×8×8 k-mesh, 15×15×15 k-mesh for the density of states): 59 s on 16 vCPUs (AMD EPYC)."]}}